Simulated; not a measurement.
{"reaction": "BCl2(OtBu) → BCl2 + OtBu", "what": "Loss of OtBu from (tert-butoxy)dichloroborane as a radical, in the gas", "ligands": {"OtBu": "tert-butoxo"}, "about": "Each species is calculated as one uncharged molecule in vacuum, in its lowest form found, whatever its form in a real solid, liquid or vapour. Molecules are chosen to fill series, and some have never been made.", "series": ["Loss of OtBu from MCl2(OtBu) as a radical, in the gas", "Loss of X from BCl2X as a radical, in the gas", "Loss of OtBu from B(OtBu)Z2 as a radical, in the gas"], "method": {"program": "The DFT code, in Gaussian basis sets, with all electrons and scalar relativity (X2C).", "structures": "Shapes, conformers and spins were searched with the learned potential OrbMol-v2. The lowest few of each spin were then relaxed in PBE0-D3(BJ), which also gave the harmonic vibrations. That used x2c-TZVPPall on C and H, and the energies' basis on other atoms.", "energies": "Single points on those structures, each with a search for lower electronic states, in x2c-TZVPPall (quadruple zeta from K on) with added diffuse functions, and with no counterpoise correction. Open shells are unrestricted, and so is a singlet where that lowers it. Each species has the spin that is lowest in ωB97M-V, which is the main method. ωB97M(2) is a double hybrid.", "CCSD(T)": "On restricted Hartree–Fock orbitals, in x2c-TZVPPall, plus MP2's change on going to x2c-QZVPPall with added diffuse functions. Hf to Hg instead have cc-pwCVTZ-PP and cc-pwCVQZ-PP, with core potentials. The valence is correlated, with any shells just under it, and the rest is frozen. It isn't extrapolated to a complete basis.", "thermal_terms": "An ideal gas at 1 bar, of rigid rotors with PBE0-D3(BJ)'s unscaled harmonic vibrations. The entropy of modes under about 100 cm⁻¹ is damped by Grimme's formula. Only one conformer counts, so entropies and free energies of floppy molecules are rough. All the methods share these terms, and the spin–orbit shift.", "charges_and_bond_orders": "Intrinsic charges and spin populations come from the DFT code's own form of intrinsic atomic orbitals, and bond orders are Wiberg–Mayer indices in similar orbitals.", "spin_orbit_coupling": "Only degenerate radicals' first-order lowering is counted, from their PBE0 orbitals, or for a free atom from the DFT code's built-in PBE atom."}, "check_against_measurements": "This reaction counts as unchecked, as the check had too few cases like it. On 36 measured main-group bond enthalpies (nearly all to H, halogens or alkyls, and none of them to Ga or In), ωB97M-V is off by a mean of 10 kJ/mol (3.1%), and passes the marks that were set beforehand.", "check_of_the_search": "Of 139 random reactions that were searched again, with 2.5 times the effort and other random starts, 0 of 263 species and 2 of 32 saddles came out over 4 kJ/mol lower. The largest fall in a barrier was 41 kJ/mol (13%). The reaction enthalpies moved by a mean of 0.1 kJ/mol (0.04%). That leaves out 1 whose repeat hadn't ended.", "products_less_reactants": {"enthalpy_at_298_K_kJ_per_mol": {"ωB97M-V": 571.2, "PBE0-D3(BJ)": 543.1, "r²SCAN-D4": 528.8, "ωB97M(2)": 570.9, "CCSD(T)": 567.9}, "agreement": "The 5 values agree on its sign. They span 42 kJ/mol, or 7% of ωB97M-V's.", "its_parts_kJ_per_mol": {"ωB97M-V electronic energy": 586.3, "spin–orbit shift": -0.8, "PBE0-D3(BJ) zero-point energy": -17.4, "heating to 298 K": 3.1}, "PBE0-D3(BJ)_entropy_at_298_K_J_per_mol_K": 189, "ωB97M-V_Gibbs_energy_at_1_bar_kJ_per_mol": {"298 K": 515, "500 K": 475, "700 K": 436}, "D3(BJ)_dispersion's_part_of_PBE0's_value_kJ_per_mol": 12.4}, "the_broken_bond_in_PBE0-D3(BJ)": {"ligand": "OtBu", "distances_Å": {"B–O": 1.324}, "bond_order": 1.24, "relaxed_force_constant_N_per_m": 700, "ligand's_intrinsic_charge_e": -0.11, "ligand's_Bader_charge_e": -0.76, "electronic_energy_to_part_the_unrelaxed_fragments_kJ_per_mol": 575, "their_relaxation_afterwards_kJ_per_mol": {"the rest": -9, "the ligand": -9}}, "ceilings_on_the_rate": {"method": "A rough ceiling, as no path was searched: the equilibrium constant, times the rate at which the two products would rejoin if every collision of hard spheres 5 Å across did so, and at most kT/h. A barrier to rejoining, a change of spin or the need to line up makes the real rate lower, perhaps by powers of ten. It's the forward rate alone, in the high-pressure limit, so a small molecule at a reactor's pressure can be far slower, and a surface far faster. The rates aren't checked against measurements, and an error of 10 kJ/mol changes one 8-fold at 300 °C. The methods share their entropies, whose error can be tenfold too, and isn't in the spread.", "200 °C": {"log10_of_the_rate_per_s": {"ωB97M-V": -43.2, "PBE0-D3(BJ)": -40.1, "r²SCAN-D4": -38.6, "ωB97M(2)": -43.2, "CCSD(T)": -42.9}, "spread_across_methods_in_powers_of_ten": 4.7, "in_ωB97M-V": {"set_by": "the products' parting", "ΔH_kJ_per_mol": 570, "log10_of_the_prefactor_of_exp(−ΔH/RT)_per_s": 19.7}}, "300 °C": {"log10_of_the_rate_per_s": {"ωB97M-V": -32.2, "PBE0-D3(BJ)": -29.7, "r²SCAN-D4": -28.4, "ωB97M(2)": -32.2, "CCSD(T)": -31.9}, "spread_across_methods_in_powers_of_ten": 3.9, "in_ωB97M-V": {"set_by": "the products' parting", "ΔH_kJ_per_mol": 570, "log10_of_the_prefactor_of_exp(−ΔH/RT)_per_s": 19.7}}, "400 °C": {"log10_of_the_rate_per_s": {"ωB97M-V": -24.5, "PBE0-D3(BJ)": -22.3, "r²SCAN-D4": -21.2, "ωB97M(2)": -24.5, "CCSD(T)": -24.3}, "spread_across_methods_in_powers_of_ten": 3.3, "in_ωB97M-V": {"set_by": "the products' parting", "ΔH_kJ_per_mol": 569, "log10_of_the_prefactor_of_exp(−ΔH/RT)_per_s": 19.6}}}, "species": [{"species": "BCl2(OtBu)", "name": "(tert-butoxy)dichloroborane", "formula": "C4H9BCl2O", "spin": "singlet", "starts_relaxed": {"by the learned potential": 32, "by DFT, until clearly higher": 1}, "in_PBE0-D3(BJ)": {"bonds_to_the_centre": [{"ligand": "Cl", "count": 2, "distances_Å": {"B–Cl": 1.768}, "bond_order": 1.11, "relaxed_force_constant_N_per_m": 314, "ligand's_intrinsic_charge_e": -0.12}, {"ligand": "OtBu", "count": 1, "distances_Å": {"B–O": 1.324}, "bond_order": 1.24, "relaxed_force_constant_N_per_m": 700, "ligand's_intrinsic_charge_e": -0.11}], "angles_degrees": {"Cl–B–Cl": [117], "Cl–B–O": [117, 126]}, "centre's_charge_e": {"intrinsic": 0.34, "Bader": 2.18}, "dipole_moment_D": 3.06, "highest_filled_level_eV": -8.6, "orbital_gap_eV": 8.29, "zero_point_energy_kJ_per_mol": 350.5, "entropy_at_298_K_J_per_mol_K": 404, "strongest_harmonic_infrared_bands_[cm⁻¹,km/mol]": [[943, 390], [1210, 156], [1396, 100], [1425, 611], [3145, 53]], "atoms_Å": "B 0.000 0.000 0.000; Cl 1.261 0.243 -1.215; Cl -1.225 1.258 0.139; C 2.112 -1.841 1.395; C 0.708 -2.234 0.972; C 0.701 -3.033 -0.318; C 0.015 -3.005 2.080; O -0.103 -1.042 0.812; H 2.629 -1.294 0.608; H 2.688 -2.739 1.621; H 2.078 -1.222 2.292; H 1.202 -2.498 -1.124; H -0.324 -3.251 -0.622; H 1.219 -3.980 -0.162; H -0.017 -2.411 2.994; H -1.008 -3.248 1.791; H 0.550 -3.933 2.285"}}, {"species": "BCl2", "name": "boron dichloride", "formula": "BCl2", "spin": "doublet", "⟨S²⟩_in_ωB97M-V": 0.752, "starts_relaxed": {"by the learned potential": 8, "by DFT, until clearly higher": 3}, "in_PBE0-D3(BJ)": {"bonds_to_the_centre": [{"ligand": "Cl", "count": 2, "distances_Å": {"B–Cl": 1.719}, "bond_order": 1.35, "relaxed_force_constant_N_per_m": 373, "ligand's_intrinsic_charge_e": -0.01}], "angles_degrees": {"Cl–B–Cl": [125]}, "centre's_charge_e": {"intrinsic": 0.02, "Bader": 1.42}, "centre's_intrinsic_spin_population": 0.88, "dipole_moment_D": 0.28, "highest_filled_level_eV": -6.45, "orbital_gap_eV": 4.4, "zero_point_energy_kJ_per_mol": 11.9, "entropy_at_298_K_J_per_mol_K": 270, "strongest_harmonic_infrared_bands_[cm⁻¹,km/mol]": [[282, 1], [703, 19], [1008, 388]], "atoms_Å": "B 0.000 0.000 0.000; Cl -1.614 -0.338 0.486; Cl 0.955 -0.980 -1.041"}}, {"species": "OtBu", "name": "tert-butoxyl radical", "formula": "C4H9O", "smiles": "CC(C)(C)[O]", "spin": "doublet", "⟨S²⟩_in_ωB97M-V": 0.754}], "run_times": ["search over shapes, conformers and spins, with the learned potential OrbMol-v2, 3 runs (3 to 17 atoms): 9 to 104 s each on 4 vCPUs (AMD EPYC, Intel Xeon).", "PBE0-D3(BJ) relaxations and vibrations, in the DFT code (17 atoms): 166 s on 8 vCPUs (AMD EPYC).", "single points in four functionals, with PBE0's charges and bond orders, in the DFT code (17 atoms): 103 s on 8 vCPUs (AMD EPYC).", "PBE0-D3(BJ) relaxations and vibrations, in the DFT code, 2 runs (3 to 14 atoms): 50 to 58 s each on 4 vCPUs (AMD EPYC, Intel Xeon).", "single points in four functionals, with PBE0's charges and bond orders, in the DFT code, 2 runs (3 to 14 atoms): 13 to 85 s each on 4 vCPUs (AMD EPYC).", "CCSD(T) in a triple-zeta basis, and MP2 in a quadruple-zeta one, in the DFT code, 2 runs (14 to 17 atoms): 158 to 333 s each on 16 vCPUs (AMD EPYC).", "CCSD(T) in a triple-zeta basis, and MP2 in a quadruple-zeta one, in the DFT code (3 atoms): 8 s on 4 vCPUs (AMD EPYC).", "PBE0-D3(BJ) single points of the two unrelaxed fragments, in the DFT code (14 atoms): 11 s on 4 vCPUs (AMD EPYC)."]}